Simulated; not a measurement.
{"material": "amorphous Zn₇₁Ga₁₅In₁₄ oxide", "nominal_atomic_percent": {"Ga": 6.99, "In": 6.53, "O": 53.38, "Zn": 33.1}, "how_its_cells_were_made": "The learned potential PET-MAD-S 1.6 cooled 6 melts of about 103 atoms (starting temperature 2400 to 2600 K) at 54 to 160 K/ps, with its pressure corrected to DFT's, to 45% of their starting temperature, and then to 300 K in a few ps. VASP, in r²SCAN+rVV10 without spin, then relaxed each glass's atoms and volume at 0 K. Springs kept the hot anions from pairing. So fast a quench leaves more disorder than a real glass has, and the composition may really crystallise or unmix.", "cell": "Number 4 of 6. One cell's values scatter about the glass's.", "atoms_in_the_cell": {"Ga": 7, "In": 7, "O": 55, "Zn": 34}, "structure": {"method": "A learned potential's quench, last relaxed in r²SCAN+rVV10 by our DFT code.", "cubic_cell_side_angstrom": 10.906, "positions_angstrom": {"Ga": [[8.21, 10.37, 3.05], [1.26, 2.15, 10.52], [9.9, 0.32, 5.55], [8.54, 7.27, 2.44], [9.18, 3.64, 6.01], [6.37, 8.87, 9.05], [8.99, 4.37, 9.24]], "In": [[6.75, 1.76, 1.73], [10.5, 4.71, 1.01], [5.83, 8.89, 1.33], [6.45, 1.24, 8.75], [10.44, 1.92, 3.04], [1.17, 8.5, 8.63], [7.06, 6.3, 5.38]], "O": [[0.25, 0.01, 4.15], [0.15, 1.13, 0.79], [10.35, 5.59, 9.07], [1.29, 9.03, 1.77], [4.67, 3.03, 5.34], [4.05, 9.31, 0.32], [7.74, 9.08, 7.87], [2.38, 5.19, 5.05], [9.79, 2.11, 5.15], [9.77, 3.86, 2.79], [4.38, 8.49, 3.06], [2.43, 10.2, 8.44], [1.42, 4.0, 10.89], [7.6, 4.02, 5.14], [10.38, 0.0, 7.27], [6.31, 2.11, 10.68], [2.0, 1.83, 6.16], [9.36, 6.46, 1.01], [5.24, 10.32, 8.8], [7.04, 0.96, 6.76], [8.7, 6.24, 3.93], [5.1, 5.28, 7.28], [6.46, 10.49, 2.43], [1.52, 2.42, 3.18], [6.74, 7.09, 1.89], [5.42, 5.57, 4.21], [6.41, 8.29, 5.39], [0.96, 5.43, 2.41], [4.55, 2.02, 8.25], [0.45, 7.61, 6.97], [2.37, 6.96, 9.35], [5.25, 7.41, 9.05], [6.65, 3.9, 1.94], [10.63, 4.79, 5.88], [7.44, 5.22, 9.86], [8.46, 0.66, 9.48], [8.46, 10.36, 4.84], [9.24, 8.98, 2.49], [0.62, 2.04, 8.84], [7.24, 8.7, 10.66], [3.35, 0.35, 3.06], [10.66, 9.31, 9.85], [2.47, 4.59, 7.82], [3.72, 3.65, 2.26], [8.73, 1.02, 2.11], [4.52, 4.77, 10.19], [3.46, 6.51, 1.36], [6.18, 1.8, 3.69], [4.37, 10.65, 5.68], [0.82, 7.47, 4.03], [3.4, 7.94, 6.46], [8.09, 6.07, 7.15], [2.86, 1.34, 0.05], [9.42, 3.36, 10.72], [8.79, 3.24, 7.79]], "Zn": [[6.14, 4.11, 0.04], [9.71, 1.62, 8.28], [3.88, 7.34, 10.54], [3.21, 4.64, 0.66], [7.1, 9.93, 6.21], [10.68, 5.68, 4.06], [1.38, 0.74, 7.64], [2.18, 4.24, 3.38], [3.01, 1.86, 1.9], [6.56, 2.38, 5.58], [3.95, 9.69, 7.31], [1.51, 3.82, 6.31], [1.79, 7.15, 2.24], [5.24, 3.63, 3.47], [3.69, 10.85, 9.95], [5.09, 0.23, 3.94], [0.33, 10.1, 0.54], [4.19, 4.87, 5.65], [4.15, 3.84, 8.54], [6.52, 5.99, 8.32], [7.99, 4.38, 3.21], [1.31, 5.16, 9.2], [4.57, 8.5, 4.97], [3.99, 1.61, 6.46], [2.05, 0.94, 4.43], [4.88, 6.55, 2.69], [3.68, 6.53, 7.86], [3.09, 9.63, 2.07], [9.97, 6.36, 7.24], [0.12, 9.13, 3.44], [9.22, 1.45, 0.14], [9.19, 9.84, 8.77], [7.81, 6.86, 10.83], [1.79, 7.08, 5.65]]}}, "density": {"method": "The volume that VASP's r²SCAN+rVV10 gave after the learned potential's quench.", "known_error": "It was 4% from the measured density (root mean square) in 45 oxide glasses and dense films.", "g_per_cm3": 5.63}, "thermal_conductivity": {"method": "Calculated by the harmonic theory of Allen and Feldman, in r²SCAN+rVV10 without spin, by our plane-wave PAW DFT code. That relaxed the cell's atoms again at its volume, to 0.003 eV/Å, and found its force constants by perturbation theory, at 500 eV and Γ. They were interpolated to 4×4×4 wavevectors, with the long-ranged forces of the Born charges. A mode's diffusivity sums its couplings to the others by the heat flux, and we gave that sum's delta function a Gaussian's standard deviation of 0.9 meV, which is four spacings of the lower half of the modes. The modes have Bose–Einstein statistics, and the structure is frozen at every temperature. Anharmonicity, the long free paths of sound waves, any electrons' heat and a film's interfaces are left out.", "known_error": "It usually reads low, and it failed its check on films. For about 55 bulk oxide glasses at room temperature, it gave a median 0.8 of the measured value, and 0.65 to 1.1 for eight in ten. About a quarter of those were measured as diffusivities, which we multiplied by our own heat capacities. For 19 oxide and nitride films the median was 0.8 too, but that range was 0.5 to 1.6, and it predicted the changes between one laboratory's films no better than assuming none. In–Zn and In–Ga–Zn oxides read 0.45 to 0.75, and no oxide of Hf or Zr could be checked. Other temperatures are nearly unchecked, and the cold values can be much lower still, as Si₃N₄'s was at 100 K.", "cautions": ["Some of these results are doubtful; see the notes after them."], "at_300_k_w_per_m_k": 0.73, "along_x_y_and_z_at_300_k_w_per_m_k": [0.703, 0.74, 0.747], "by_temperature_w_per_m_k": {"100 K": 0.463, "150 K": 0.576, "200 K": 0.649, "250 K": 0.697, "300 K": 0.73, "400 K": 0.77, "500 K": 0.791, "600 K": 0.804}, "notes_on_the_results": {"cautions": ["In this cell, the Bragg reflections are near or over our limit for a glass, so there may be some crystalline order."]}}, "dielectric_response": {"method": "Perturbation theory in r²SCAN+rVV10 by our DFT code, on a shifted 2×2×2 mesh, with the ions' part from the harmonic modes at Γ. One soft mode can dominate that part in a cell.", "known_error": "These weren't themselves checked against measurements. In 356 oxide cells both constants were a median 2% above those of a method in VASP, whose static constant erred by about 25% against measured oxides. That one was 1.6 to 1.8 times too high for five of nine films with much La or Zr, and only 0.4 to 0.6 of the four highest measured constants, those of Nb₂O₅, SrTa₂O₆, LaLuO₃ and a bismuth borate.", "electronic_dielectric_constant": 4.2, "static_dielectric_constant": 12.5, "mean_born_charges_e": {"Ga": 2.78, "In": 3.11, "O": -2.04, "Zn": 2.09}}, "notes_on_the_results": {"remarks": ["1 of the 6 melts showed Bragg peaks at first, and ended amorphous only when cooled again, faster."]}, "run_times": ["r²SCAN+rVV10 relaxation, perturbation theory with a field and Allen–Feldman sums in our DFT code (103 atoms): 751 s on 16 vCPUs (AMD EPYC)."]}